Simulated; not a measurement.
{"formula": "BeCdSn2As4", "space_group": "I-4", "property": "doping limits", "method": {"name": "r²SCAN+rVV10 supercells of the charged native defects, at one k-point, corrected for their size, and set against HSE06's band edges", "program": "VASP 6.6.1, with our DFT code for the band edges and the permittivity, and pydefect 0.10.1 for the correction", "known_error": "Where two crystals' limits differed by 0.75 eV or more, the one with the lower value had reached the higher measured carrier density in 26 of 26 p-type pairs, mostly against three oxides, and 36 of 47 n-type ones, and in wide gaps the limits can be too hopeful by 0.7 eV or more."}, "notes": ["A limit is the Fermi level at which the first of these native defects costs nothing, and says nothing of whether a dopant dissolves or is shallow.", "The remaining notes are on the crystal's structure and ground state.", "With spin–orbit coupling a gap in r²SCAN+rVV10 is usually too narrow, so it needn't be nearer the real one than the gap without."], "caution": "Some of these results are doubtful; see the notes after them.", "values": {"host_band_gap_eV": 0.83, "p_type_limit_above_valence_band_eV": -0.08, "n_type_limit_below_conduction_band_eV": -0.16, "growth_for_these_limits": "the best for each doping"}, "structure": {"cell": {"a": 5.817, "c": 11.733}, "sites": [["Be", "2a", 0, 0, 0], ["Cd", "2c", 0, 0.5, 0.25], ["Sn", "2b", 0, 0, 0.5], ["Sn", "2d", 0, 0.5, 0.75], ["As", "8g", 0.2238, 0.2248, 0.8854]], "relaxed_in": "r²SCAN+rVV10", "starting_structure": "a calculated one from the Open Quantum Materials Database"}, "ground_state": {"method": "r²SCAN+rVV10", "program": "our DFT code", "energy_above_hull_meV_per_atom": 22, "magnetic_order": "none"}, "notes_on_the_results": {"notes": ["The limits are from vacancies of Be, Cd, Sn and As; interstitial Be, Cd, Sn and As; the antisites As on Be, As on Cd, As on Sn, Be on As, Cd on As, Sn on Be, Sn on Cd, Be on Sn, Cd on Sn and Sn on As. Net charges are in brackets, with any spin. With its electrons paired, each is taken at its usual charges, or, if it has none, at growing charges of both signs, up to one that is too great for it, and beyond 4 only as far as its ions' full charges lead. Unpaired electrons are tried where one of those states has a level for them. A listed state needn't be the defect's stable one anywhere in the gap, and at a high charge may include carriers that the host traps beside it. The supercell has 48 atoms, and its images lie 10.9 Å apart. There, at one mean-value k-point, away from Γ, VASP relaxed 92 defect structures with PBEsol, and then, with r²SCAN+rVV10, each defect's best at each charge that it held. A relaxation stops, often at its first step in the second functional, once it is predicted to gain under 4 meV more in the first or 8 meV in the second, and that gain is counted. One that runs out of steps may have up to 50 meV left. The size correction (after Kumagai and Oba) uses a static permittivity of 13.9 to 14.1 by axis, from our DFT code's perturbation theory with r²SCAN. That functional gives this crystal a direct gap of only 0.51 eV, so the permittivity is a rough one, from a coarse k-mesh that avoids the points of high symmetry.", "Aligned by the mean electrostatic potential, HSE06's valence-band top lies 0.17 eV below r²SCAN+rVV10's, and its conduction-band bottom 0.19 eV above r²SCAN+rVV10's, whose gap is 0.48 eV with the supercell's settings. These values leave out spin–orbit coupling, which narrows the ground state's gap by 0.10 eV. The chemical potentials are bounded by the crystal's competing phases, calculated in our DFT code with r²SCAN+rVV10 at 0 K. Any lower form of its own formula is ignored. These energies put the crystal 22 meV per atom above its competing phases of other formulas, which is within the functional's error, so it is taken as level with them, which narrows the chemical potentials' range or fixes them.", "p-type limit: −0.08 eV, counted from the valence-band top into the gap, and so inside the band. Only with the Fermi level there would Sn on Cd (2+) cost nothing. By HSE06's edges that is too near the edge to tell whether p-type doping is hindered. This is with chemical potentials, counted from the elements at 0 K, of −0.47 eV for Be, −0.17 eV for Cd, −0.31 eV for Sn and −0.12 eV for As, in equilibrium with solid BeSnAs₂ from the Materials Project, solid CdSnAs₂ from the Materials Project, solid BeAs₂ (structure by analogy) and solid Cd₃As₂ from the Materials Project. The limit depends on how stable solid BeAs₂ really is, for which only a predicted structure was used.", "In that growth, with the Fermi level at the valence-band top, the formation energies, in the order in which the donors would pin it, are 0.17 eV for Sn on Cd (2+), 0.29 eV for Sn on Be (2+), 0.49 eV for As on Sn (+), 1.67 eV for As on Cd (3+), 1.67 eV for As on Be (3+), 1.30 eV for interstitial Be (2+), 1.36 eV for As on Cd (2+, spin 1/2), 1.40 eV for As on Be (2+, spin 1/2), 1.56 eV for interstitial Cd (2+), 1.69 eV for Cd on As (2+, spin 1/2), 2.55 eV for Cd on As (3+), 2.99 eV for interstitial As (3+), 4.25 eV for interstitial Sn (4+), 1.08 eV for Sn on Cd (+, spin 1/2), 3.72 eV for interstitial Sn (3+, spin 1/2), 1.25 eV for Sn on Be (+, spin 1/2), 2.71 eV for interstitial As (2+, spin 1/2), 1.40 eV for As on Cd (+), 1.42 eV for Cd on As (+), 2.96 eV for interstitial Sn (2+), 1.49 eV for As on Be (+), 1.60 eV for the As vacancy (+), 2.14 eV for interstitial Be (+, spin 1/2), 2.31 eV for interstitial As (+), 2.44 eV for interstitial Cd (+, spin 1/2) and 2.91 eV for Be on As (+). Where a defect costs more at a greater charge, by these energies it never takes that charge with the Fermi level in the gap. Sn on Cd (2+) has 4 As at 2.62 Å, where Cd had 4 As at 2.61 Å.", "n-type limit: −0.16 eV, counted from the conduction-band bottom into the gap, and so inside the band. Only with the Fermi level there would the Be vacancy (2−) and Cd on Sn (2−) cost nothing. By HSE06's edges that is too near the edge to tell whether n-type doping is hindered. This is with chemical potentials, counted from the elements at 0 K, of −0.74 eV for Be, −0.44 eV for Cd, −0.08 eV for Sn and −0.10 eV for As, in equilibrium with solid BeSnAs₂ from the Materials Project, solid CdSnAs₂ from the Materials Project and solid SnAs from the Materials Project.", "In that growth, with the Fermi level at the conduction-band bottom, the formation energies, in the order in which the acceptors would pin it, are 0.31 eV for the Be vacancy (2−), 0.31 eV for Cd on Sn (2−), 0.50 eV for Be on Sn (2−), 0.86 eV for the Cd vacancy (2−), 2.91 eV for the Sn vacancy (4−), 2.45 eV for the As vacancy (3−), 2.68 eV for the Sn vacancy (3−, spin 1/2), 0.99 eV for the Be vacancy (−, spin 1/2), 3.98 eV for Be on As (4−, spin 1/2), 1.01 eV for Cd on Sn (−, spin 1/2), 3.04 eV for Be on As (3−), 1.08 eV for Sn on As (−), 1.11 eV for the As vacancy (−), 1.19 eV for Be on Sn (−, spin 1/2), 3.75 eV for Cd on As (3−), 2.87 eV for Cd on As (2−, spin 1/2), 2.99 eV for interstitial As (2−, spin 1/2), 3.02 eV for Be on As (2−, spin 1/2), 1.53 eV for the Cd vacancy (−, spin 1/2), 2.09 eV for Cd on As (−), 2.37 eV for interstitial As (−) and 2.93 eV for Be on As (−). Where a defect costs more at a greater charge, by these energies it never takes that charge with the Fermi level in the gap. Around the Be vacancy (2−), its 4 nearest As (at first 2.28 Å away) move about 0.2 Å inwards.", "The As vacancy (3+), the As vacancy (2+), Be on As (3+), Be on As (2+), Cd on As (5+) and Cd on As (4+) are left out, since each doesn't hold that charge here, and takes electrons from the valence band or from distant atoms. The As vacancy (2−), the As vacancy (4−) and interstitial As (3−) are left out, since each doesn't hold that charge here, and gives electrons to the conduction band or to distant atoms. Whether a defect holds a charge was tested only in PBEsol or r²SCAN, so a state that is left out might be held with the Fermi level between r²SCAN's band edge and HSE06's. Both limits lie beyond r²SCAN's own band edges, so such a state could pin the Fermi level sooner. A hole or an electron in a wide orbital that is made of a band's own states is taken to move with that band's edge from r²SCAN to HSE06. The formation energies above include that change, which is 0.19 eV for interstitial Be (+, spin 1/2), 0.19 eV for interstitial Cd (+, spin 1/2), 0.33 eV for interstitial Sn (4+), 0.17 eV for interstitial Sn (3+, spin 1/2), 0.33 eV for Cd on As (3+), 0.19 eV for Sn on Be (+, spin 1/2), 0.19 eV for Sn on Cd (+, spin 1/2), 0.37 eV for the As vacancy (3−), 0.17 eV for the Be vacancy (−, spin 1/2), 0.17 eV for the Cd vacancy (−, spin 1/2), 0.19 eV for Be on As (4−, spin 1/2), 0.17 eV for Be on Sn (−, spin 1/2), 0.37 eV for Cd on As (3−), 0.19 eV for Cd on As (2−, spin 1/2) and 0.17 eV for Cd on Sn (−, spin 1/2).", "The remaining notes are on the crystal's structure and ground state.", "In r²SCAN+rVV10, a gap as narrow as this crystal's is often half the real one, or less."]}, "run_times": {"this_property": ["Our DFT code, r²SCAN single point, 2 runs (8 atoms): 9 s (4×4×4 k-mesh) and 15 s (200 k-points) on 4 vCPUs (AMD EPYC).", "Our DFT code, r²SCAN single point with band energies, 2 runs (8 atoms, 128 k-points): 10 s (bands at 3 k-points) and 24 s (bands at 97 k-points) on 4 vCPUs (AMD EPYC).", "Our DFT code, HSE06 single point with band energies (8 atoms, 75 k-points, bands at 1 k-point): 44 s on 16 vCPUs (AMD EPYC).", "Our DFT code, r²SCAN single point with band energies (8 atoms, 5×5×5 k-mesh, bands at 4 k-points): 15 s on 4 vCPUs (AMD EPYC).", "Our DFT code, r²SCAN DFPT permittivity and Born charges with their ground state (8 atoms, 4×4×4 k-mesh): 3.2 min on 16 vCPUs (AMD EPYC).", "Our DFT code, r²SCAN DFPT Γ-point phonons with their ground state (8 atoms, 4×4×4 k-mesh): 11 min on 16 vCPUs (AMD EPYC).", "pydefect, finite-size charge corrections, 141 runs: 2 to 4 s each on 4 vCPUs, summing to 5.2 min.", "Its runs, timed or not, include those on the perfect crystal, and any on an element, but not those behind its hull of competing phases."]}}